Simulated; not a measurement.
{"material": "Al(001) on Mg-ended MgB₂(0001) (aluminium diboride structure)", "family": "metal films on borides", "design": {"metal": "Al(001)", "substrate": "MgB2(0001):Mg"}, "interface": "Al(001) on Mg-ended MgB₂(0001) (aluminium diboride structure)", "metal_structure": "fcc", "model": "A clean film on a clean face, at 0 K. It is strained to a common cell with at least six of its atoms to a layer, and never to a smaller one or a multiple of that, even where the two lattices match, so it usually meets the face at many different sites. The work of adhesion is the work to part them, or twice the metal's surface energy if that is less. The contact angle follows from it by the Young–Dupré equation.", "method": "r²SCAN+rVV10 with PAW at 450 eV, in the DFT code. The learned potential PET-MAD searched for the face's reconstruction and the film's placing, and DFT relaxed the lowest that it found, with the ceramic's lower half held and the film's outer layers rigid. There is no dipole correction. Each material's crystal and surface energy, and an insulator's band edges, were calculated once beforehand, and aren't among this design's timed runs.", "check_against_measurements": {"summary": "The work of adhesion was compared with published wetting, mostly read at second hand (Samsonov 1973, Passerone 2006 and 2007, and others). Nearly all is of liquid drops, whose works were divided by 0.78, the median ratio of the liquids' measured tensions to the calculated surface energies. On 18 pairs, changes were 1.21 J/m² off, against 1.36 for predicting none. All 18 were calculated to wet fully, though 13 were measured at over 90°, perhaps on oxidised faces. Each value is then twice the metal's surface energy, whatever the substrate. With one disputed pair, Cu on TiB₂, the method is no better than predicting no change. The height is unchecked. Those pairs are all on TiB₂, ZrB₂ and HfB₂, so the other borides are unchecked, as are films of Sb, Bi and compounds.", "properties": {"work of adhesion": {"bar": "missed, with an error in a change of 1.21 J/m² where at most 0.45 was allowed, and 55% of signs right where 80% were needed", "least_change_taken_as_resolved": "1.3 J/m²"}}}, "known_limit": "The work to part is the strained film's, while the metal's surface energy is the unstrained one. The contact angle, the cap on the work of adhesion and any interface energy therefore mix the two, and may be biased where the strain changes the film's area by over 5%, as it does in this cell. The size of that bias wasn't calculated.", "warnings": ["This face's ending names its highest atoms, or an ionic crystal's highest cation, which needn't make up its whole outer plane."], "work_of_adhesion_J_per_m2": 2.02, "work_to_part_J_per_m2": 2.02, "work_to_part_before_sides_relax_J_per_m2": 2.06, "work_to_part_by_PET_MAD_J_per_m2": 1.76, "given_back_as_sides_relax_J_per_m2": {"film": 0.02, "ceramic": 0.02}, "contact_angle_degrees": 47, "metal_surface_energy_J_per_m2": 1.2, "ceramic_surface_energy_mean_of_both_faces_J_per_m2": 2.31, "first_layer_above_highest_ceramic_atom_angstrom": 2.38, "first_layer_to_nearest_ceramic_atom": {"Al–Mg": {"least_angstrom": 2.82, "mean_angstrom": 2.83, "film_atoms": 10, "film_atoms_near_the_least": 10, "near_means_within_angstrom": 0.35}, "Al–B": {"least_angstrom": 4.09, "mean_angstrom": 4.12, "film_atoms": 10, "film_atoms_near_the_least": 10, "near_means_within_angstrom": 0.35}}, "in_the_top_angstrom_of_a_cell_of_the_bare_face": "1 Mg", "area_angstrom2": 73.3, "film_principal_strains": [-0.0213, -0.0583], "angle_as_laid_between_film_shortest_in_plane_bond_and_face_shortest_repeat_degrees": 0.0, "k_mesh": [5, 2, 1], "crystals": ["MgB₂ is indexed in P6/mmm, with a = 3.067 Å, c = 3.504 Å, as DFT relaxed it. It started from the Crystallography Open Database's entry 1000026, which PET-MAD relaxed first."], "structure_relaxed_by_PET_MAD": {"cell_angstrom": [[4.601, -2.657, 0.0], [4.601, 13.283, 0.0], [0.0, 0.0, 28.215]], "elements": ["Mg", "Mg", "Mg", "Mg", "Mg", "Mg", "Mg", "Mg", "Mg", "B", "B", "B", "B", "B", "B", "B", "B", "B", "B", "B", "B", "B", "B", "B", "B", "B", "B", "Mg", "Mg", "Mg", "Mg", "Mg", "Mg", "Mg", "Mg", "Mg", "B", "B", "B", "B", "B", "B", "B", "B", "B", "B", "B", "B", "B", "B", "B", "B", "B", "B", "Mg", "Mg", "Mg", "Mg", "Mg", "Mg", "Mg", "Mg", "Mg", "B", "B", "B", "B", "B", "B", "B", "B", "B", "B", "B", "B", "B", "B", "B", "B", "B", "B", "Al", "Al", "Al", "Al", "Al", "Al", "Al", "Al", "Al", "Al", "Al", "Al", "Al", "Al", "Al", "Al", "Al", "Al", "Al", "Al", "Al", "Al", "Al", "Al", "Al", "Al", "Al", "Al", "Al", "Al", "Al", "Al", "Al", "Al", "Al", "Al", "Al", "Al", "Al", "Al"], "positions_angstrom": [[6.108, 10.58, 14.086], [4.574, 7.922, 14.134], [7.689, 8.005, 14.084], [3.056, 5.29, 14.165], [6.148, 5.334, 14.041], [1.543, 2.669, 14.164], [4.6, 2.651, 14.032], [4.623, 13.321, 14.132], [3.051, -0.03, 14.041], [7.671, 6.2, 12.441], [6.138, 3.539, 12.446], [4.592, 6.196, 12.442], [4.602, 0.878, 12.446], [3.058, 3.543, 12.445], [7.665, 11.502, 12.442], [1.527, 0.888, 12.442], [6.127, 8.849, 12.443], [4.599, 11.514, 12.443], [4.597, 9.733, 12.442], [3.068, 7.076, 12.44], [6.133, 7.088, 12.441], [1.537, 4.421, 12.443], [4.595, 4.43, 12.447], [4.605, -0.889, 12.441], [3.059, 1.769, 12.447], [7.67, 9.742, 12.442], [1.526, -0.892, 12.442], [6.133, 10.627, 10.697], [4.6, 7.971, 10.696], [7.667, 7.971, 10.697], [3.066, 5.314, 10.696], [6.133, 5.314, 10.699], [1.532, 2.657, 10.697], [4.6, 2.657, 10.701], [-0.002, 0.001, 10.696], [3.066, 0.001, 10.699], [3.068, 8.855, 8.992], [6.135, 3.542, 8.992], [4.601, 6.199, 8.992], [4.601, 0.886, 8.992], [3.068, 3.542, 8.992], [3.068, -1.771, 8.992], [1.534, 0.886, 8.992], [6.135, 8.855, 8.992], [4.601, 11.512, 8.992], [4.601, 9.741, 8.992], [3.067, 7.084, 8.992], [6.135, 7.084, 8.992], [1.534, 4.428, 8.992], [4.601, 4.428, 8.992], [4.601, -0.886, 8.992], [3.067, 1.771, 8.992], [7.669, 9.741, 8.992], [1.534, -0.886, 8.992], [6.141, 10.625, 7.206], [4.607, 7.968, 7.206], [7.675, 7.968, 7.206], [3.073, 5.312, 7.206], [6.141, 5.312, 7.206], [1.54, 2.655, 7.206], [4.607, 2.655, 7.206], [0.006, -0.001, 7.206], [3.073, -0.001, 7.206], [3.069, 8.85, 5.5], [6.137, 3.537, 5.5], [4.603, 6.194, 5.5], [4.603, 0.88, 5.5], [3.069, 3.537, 5.5], [7.671, 11.507, 5.5], [1.536, 0.88, 5.5], [6.137, 8.85, 5.5], [4.603, 11.507, 5.5], [4.616, 9.744, 5.5], [3.082, 7.087, 5.5], [6.15, 7.087, 5.5], [1.548, 4.431, 5.5], [4.616, 4.431, 5.5], [4.616, -0.882, 5.5], [3.082, 1.774, 5.5], [7.684, 9.744, 5.5], [1.548, -0.882, 5.5], [6.665, -1.728, 16.538], [8.049, 0.666, 16.54], [9.43, 3.062, 16.537], [10.81, 5.453, 16.542], [12.192, 7.838, 16.544], [8.976, -3.06, 16.538], [10.362, -0.67, 16.539], [7.138, 4.383, 16.538], [8.511, 6.775, 16.544], [9.885, 9.165, 16.543], [4.836, -2.241, 18.604], [6.217, 0.139, 18.604], [7.592, 2.521, 18.604], [8.962, 4.906, 18.604], [10.339, 7.295, 18.607], [7.121, -3.596, 18.606], [8.511, -1.201, 18.604], [9.898, 1.201, 18.604], [11.277, 3.604, 18.606], [12.658, 5.998, 18.608], [6.672, -1.723, 20.72], [8.052, 0.668, 20.72], [9.433, 3.059, 20.72], [10.813, 5.45, 20.72], [12.193, 7.841, 20.72], [8.972, -3.051, 20.72], [10.353, -0.66, 20.72], [7.132, 4.387, 20.72], [8.512, 6.778, 20.72], [9.893, 9.169, 20.72], [4.831, -2.254, 22.715], [6.212, 0.137, 22.715], [7.592, 2.528, 22.715], [8.972, 4.918, 22.715], [10.353, 7.309, 22.715], [7.132, -3.582, 22.715], [8.512, -1.192, 22.715], [9.893, 1.199, 22.715], [11.273, 3.59, 22.715], [12.653, 5.981, 22.715]]}, "structure_relaxed_by_DFT": {"cell_angstrom": [[4.601, -2.657, 0.0], [4.601, 13.283, 0.0], [0.0, 0.0, 28.215]], "elements": ["Mg", "Mg", "Mg", "Mg", "Mg", "Mg", "Mg", "Mg", "Mg", "B", "B", "B", "B", "B", "B", "B", "B", "B", "B", "B", "B", "B", "B", "B", "B", "B", "B", "Mg", "Mg", "Mg", "Mg", "Mg", "Mg", "Mg", "Mg", "Mg", "B", "B", "B", "B", "B", "B", "B", "B", "B", "B", "B", "B", "B", "B", "B", "B", "B", "B", "Mg", "Mg", "Mg", "Mg", "Mg", "Mg", "Mg", "Mg", "Mg", "B", "B", "B", "B", "B", "B", "B", "B", "B", "B", "B", "B", "B", "B", "B", "B", "B", "B", "Al", "Al", "Al", "Al", "Al", "Al", "Al", "Al", "Al", "Al", "Al", "Al", "Al", "Al", "Al", "Al", "Al", "Al", "Al", "Al", "Al", "Al", "Al", "Al", "Al", "Al", "Al", "Al", "Al", "Al", "Al", "Al", "Al", "Al", "Al", "Al", "Al", "Al", "Al", "Al"], "positions_angstrom": [[6.115, 10.59, 14.126], [4.581, 7.932, 14.163], [7.693, 8.009, 14.129], [3.059, 5.299, 14.181], [6.148, 5.335, 14.087], [1.545, 2.676, 14.182], [4.603, 2.66, 14.071], [4.626, 13.324, 14.164], [3.058, -0.017, 14.088], [7.677, 6.199, 12.49], [6.143, 3.541, 12.482], [4.604, 6.198, 12.487], [4.609, 0.883, 12.483], [3.07, 3.543, 12.484], [7.675, 11.509, 12.49], [1.538, 0.888, 12.488], [6.139, 8.852, 12.491], [4.608, 11.513, 12.492], [4.6, 9.742, 12.492], [3.068, 7.086, 12.488], [6.134, 7.09, 12.49], [1.536, 4.43, 12.485], [4.598, 4.434, 12.481], [4.604, -0.881, 12.488], [3.064, 1.776, 12.482], [7.67, 9.746, 12.492], [1.531, -0.882, 12.49], [6.136, 10.628, 10.731], [4.603, 7.972, 10.731], [7.671, 7.97, 10.731], [3.069, 5.315, 10.729], [6.138, 5.315, 10.727], [1.535, 2.657, 10.729], [4.603, 2.657, 10.725], [0.002, 0.0, 10.731], [3.068, 0.0, 10.728], [3.068, 8.855, 8.992], [6.135, 3.542, 8.992], [4.601, 6.199, 8.992], [4.601, 0.886, 8.992], [3.068, 3.542, 8.992], [3.068, -1.771, 8.992], [1.534, 0.886, 8.992], [6.135, 8.855, 8.992], [4.601, 11.512, 8.992], [4.601, 9.741, 8.992], [3.067, 7.084, 8.992], [6.135, 7.084, 8.992], [1.534, 4.428, 8.992], [4.601, 4.428, 8.992], [4.601, -0.886, 8.992], [3.067, 1.771, 8.992], [7.669, 9.741, 8.992], [1.534, -0.886, 8.992], [6.141, 10.625, 7.206], [4.607, 7.968, 7.206], [7.675, 7.968, 7.206], [3.073, 5.312, 7.206], [6.141, 5.312, 7.206], [1.54, 2.655, 7.206], [4.607, 2.655, 7.206], [0.006, -0.001, 7.206], [3.073, -0.001, 7.206], [3.069, 8.85, 5.5], [6.137, 3.537, 5.5], [4.603, 6.194, 5.5], [4.603, 0.88, 5.5], [3.069, 3.537, 5.5], [7.671, 11.507, 5.5], [1.536, 0.88, 5.5], [6.137, 8.85, 5.5], [4.603, 11.507, 5.5], [4.616, 9.744, 5.5], [3.082, 7.087, 5.5], [6.15, 7.087, 5.5], [1.548, 4.431, 5.5], [4.616, 4.431, 5.5], [4.616, -0.882, 5.5], [3.082, 1.774, 5.5], [7.684, 9.744, 5.5], [1.548, -0.882, 5.5], [6.665, -1.725, 16.557], [8.044, 0.671, 16.551], [9.428, 3.065, 16.555], [10.812, 5.45, 16.563], [12.196, 7.833, 16.562], [8.976, -3.062, 16.556], [10.356, -0.668, 16.551], [7.137, 4.383, 16.557], [8.515, 6.774, 16.565], [9.89, 9.165, 16.565], [4.83, -2.263, 18.599], [6.207, 0.134, 18.596], [7.588, 2.526, 18.596], [8.975, 4.917, 18.599], [10.358, 7.31, 18.596], [7.137, -3.581, 18.593], [8.51, -1.19, 18.587], [9.887, 1.196, 18.587], [11.27, 3.58, 18.593], [12.65, 5.97, 18.596], [6.67, -1.725, 20.641], [8.05, 0.666, 20.641], [9.43, 3.057, 20.641], [10.811, 5.448, 20.641], [12.191, 7.839, 20.641], [8.97, -3.053, 20.641], [10.351, -0.662, 20.641], [7.13, 4.385, 20.641], [8.51, 6.776, 20.641], [9.891, 9.167, 20.641], [4.829, -2.256, 22.636], [6.21, 0.135, 22.636], [7.59, 2.526, 22.636], [8.97, 4.917, 22.636], [10.351, 7.308, 22.636], [7.13, -3.584, 22.636], [8.51, -1.193, 22.636], [9.891, 1.197, 22.636], [11.271, 3.588, 22.636], [12.651, 5.979, 22.636]]}, "run_times": ["search of a film's placings with PET-MAD (121 atoms): 50 s on 16 vCPUs (AMD EPYC).", "r²SCAN+rVV10 relaxation of a slab, 5 runs (40 to 121 atoms): 38 to 122 s each on 16 vCPUs (AMD EPYC)."]}